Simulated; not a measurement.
{"formula": "Fe5B2", "space_group": "Cmmm", "property": "magnetic moments under pressure", "method": {"name": "r²SCAN, from cells of slightly less and more volume with the shape and atoms relaxed, at 0 K", "program": "dft", "known_error": "In our tests of r²SCAN on three strongly magnetic metals, the net moment's fall with pressure was within 12% of the measured one in two of them, but three times too small in YFe₂, and in 29 crystals whose d ln m/d ln V was 1 or more, another meta-GGA found no magnetic order in half, and typically differed by a factor of two in the rest."}, "notes": ["The remaining notes are on the crystal's structure and ground state.", "r²SCAN puts the magnetic metals Cr, Fe and Co too low in energy beside many of their compounds, so one that has been made can seem unstable, most of all where that element is among its competing phases.", "r²SCAN can give a metal moments that are too large, or that the real one lacks, and can choose the wrong order."], "values": {"log_moment_slope_with_log_volume": 0.69, "hydrostatic_bulk_modulus_GPa": 206}, "structure": {"cell": {"a": 2.9, "b": 16.402, "c": 2.862}, "sites": [["Fe", "2a", 0, 0, 0], ["Fe", "4i", 0, 0.1797, 0], ["Fe", "4j", 0, 0.4138, 0.5], ["B", "4j", 0, 0.2805, 0.5]], "relaxed_in": "r²SCAN", "starting_structure": "a calculated one from the Alexandria database"}, "ground_state": {"method": "r²SCAN", "program": "dft", "energy_above_hull_meV_per_atom": 21, "magnetic_order": "ferromagnetic"}, "notes_on_the_results": {"notes": ["With 2% less and more volume (steps of 0.02 in ln V), and the shape and atoms relaxed, in the same magnetic order, the pressure changes by +4.29 and −3.95 GPa, which is a bulk modulus of 206 GPa. Each 1% of volume changes a by 0.28%, b by 0.39% and c by 0.33%.", "The integral of the spin density's size, which is 1.95 μB per atom, changes by −1.42% when squeezed and by +1.36% when stretched, so d ln m/d ln V is 0.69. The net moment changes by −0.144 and +0.133 μB per formula unit."]}, "run_times": {"this_property": ["r²SCAN relaxation in a fixed cell, 8 runs (7 atoms, 1,260 k-points, spin-polarised): from 17 s (3 steps) to 25 s (4 steps) on 16 vCPUs (AMD EPYC), summing to 2.7 min."]}}